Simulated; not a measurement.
{"formula": "Pb2BiUO8", "space_group": "Cmmm", "property": "relaxed structure and formation energy", "method": {"name": "r²SCAN", "program": "dft", "known_error": "On compounds of Pa to Cm in our tests, with or without rVV10, it missed over 50 measured formation enthalpies by 0.07 to 0.08 eV per atom and 147 volumes by 2.2% on average. Its competing phases and elements may have used any of our builds. Put on one zero, their energies agreed within 0.13 meV per atom in nine of ten, but about one magnetic run in fifty ended in another state."}, "notes": ["A learned potential took the relaxation's first steps, and DFT finished it. No distortion of lower symmetry was looked for, except any that an order of spins or orbitals brings, so the crystal may be unstable against one.", "The values with spin–orbit coupling rest on a further run, with no atom moved. All the others leave it out. With Pa to Cm we haven't tested the coupling's effect on the formation energy against measurement, and it can differ much between functionals and between programs.", "The hull is built from a list of measured and predicted phases of these elements, in the same method. Most of those were relaxed by a learned potential and then loosely by DFT, which in a few left the potential's cell as it was.", "In our tests the cohesive energies of Th to Cm missed by up to 1 eV per atom.", "Without spin–orbit coupling, which lowers free atoms of Tl, Pb, Bi and Po, the cohesive energy is too high.", "The states at the Fermi level are averaged over about 0.1 eV.", "A label such as O1 counts that element's sites, in the structure's order.", "Our list of phases has no other structure of this formula, so none was compared.", "Uranium has no stable isotope, so this crystal is radioactive."], "values": {"formation_energy_eV_per_atom": -1.78, "energy_above_hull_meV_per_atom": 85, "cohesive_energy_eV_per_atom": 4.79, "band_gap_eV": 0.0, "states_at_fermi_level_per_eV_per_atom": 0.22, "unenhanced_sommerfeld_coefficient_mJ_per_K2_per_mol_of_atoms": 0.52, "density_g_per_cm3": 8.83, "volume_Å3_per_atom": 15.51, "magnetic_order": "none", "formation_energy_with_spin_orbit_eV_per_atom": -1.711, "band_gap_with_spin_orbit_eV": 0.0, "states_at_fermi_level_with_spin_orbit_per_eV_per_atom": 0.24, "dimensions_of_bonding": 3, "is_polar": false, "nearest_neighbours_Å": {"U–O": 2.05, "Pb–O": 2.21, "Bi–O": 2.29}, "neighbours": {"Pb": "6 O (2 at 2.21, 2 at 2.27 and 2 at 2.31 Å) [PbO₆ octahedron, angles 75 to 103°]", "Bi": "6 O (2 at 2.29 and 4 at 2.38 Å) [BiO₆ octahedron, angles 69 to 111°]", "U": "6 O (4 at 2.05 and 2 at 2.19 Å) [UO₆ octahedron, angles 82 to 98°]", "O1": "2 Pb at 2.21 Å and 1 Bi at 2.29 Å", "O2": "1 U at 2.19 Å and 2 Pb at 2.27 Å", "O3": "1 U at 2.05 Å, 1 Pb at 2.31 Å and 1 Bi at 2.38 Å"}, "shortest_distances_of_other_pairs_Å": {"Pb–Pb": 3.5, "Bi–U": 3.5}, "lowest_mixture_of_other_formulas": [{"formula": "PbO2", "space_group": "P4_2/mnm", "share_of_atoms": 0.375, "formation_energy_eV_per_atom": -0.964, "structure_is_from": "the Materials Project"}, {"formula": "Bi2UO6", "space_group": "Pca2_1", "share_of_atoms": 0.375, "formation_energy_eV_per_atom": -2.228, "structure_is_by_analogy": true}, {"formula": "PbUO4", "space_group": "Pbcm", "share_of_atoms": 0.25, "formation_energy_eV_per_atom": -2.671, "structure_is_from": "the Materials Project"}], "energy_above_that_mixture_meV_per_atom": 85}, "structure": {"cell": {"a": 7.271, "b": 7.303, "c": 7.009}, "sites": [["Pb", "4k", 0, 0, 0.2505], ["Bi", "2b", 0.5, 0, 0], ["U", "2c", 0.5, 0, 0.5], ["O", "4g", 0.1847, 0, 0], ["O", "4h", 0.1991, 0, 0.5], ["O", "8n", 0, 0.3153, 0.2795]], "relaxed_in": "r²SCAN", "before_relaxation": {"source": "a calculated one from the Alexandria database", "space_group": "Cmmm", "cell": {"a": 7.37, "b": 7.424, "c": 7.048}, "sites": [["Pb", "4k", 0, 0, 0.2509], ["Bi", "2b", 0.5, 0, 0], ["U", "2c", 0.5, 0, 0.5], ["O", "4g", 0.1865, 0, 0], ["O", "4h", 0.2015, 0, 0.5], ["O", "8n", 0, 0.317, 0.28]]}}, "notes_on_the_results": {"notes": ["Through its 6 O, Pb shares edges with 2 Pb, and corners with 4 Bi and 4 U. Through its 6 O, Bi shares edges with 2 U, and corners with 8 Pb. Through its 6 O, U shares edges with 2 Bi, and corners with 8 Pb.", "The formation energy is relative to fcc Pb, rhombohedral Bi, α-U and O₂ molecules.", "No lower state came from starting with parallel or opposed spins."]}, "run_times": {"relaxation_and_ground_state": ["The learned potential PET-OMat, first guess at the structure, which DFT may not use (12 atoms): 13 s on 4 vCPUs (AMD EPYC).", "r²SCAN single point, 6 runs (12 atoms): from 13 s (96 k-points, light settings) to 22 s (96 k-points, spin-polarised, light settings) on 4 vCPUs (Intel Xeon), summing to 97 s.", "r²SCAN single point, 5 runs: from 5 s (24 atoms, 50 k-points, spin-polarised, light settings) to 17 s (24 atoms, 48 k-points, spin-polarised, light settings) on 16 vCPUs, summing to 60 s.", "r²SCAN relaxation (12 atoms, 200 k-points, 7 steps): 42 s on 16 vCPUs (Intel Xeon).", "r²SCAN single point with band energies (12 atoms, 256 k-points, bands at 222 k-points): 9 s on 16 vCPUs (Intel Xeon).", "r²SCAN single point with density of states (12 atoms, 108 k-points, 864-point k-mesh for the density of states): 4 s on 16 vCPUs (AMD EPYC).", "r²SCAN+SOC single point with density of states (12 atoms, 108 k-points, 864-point k-mesh for the density of states): 83 s on 16 vCPUs (Intel Xeon).", "Together these used 60 vCPU-minutes."]}}